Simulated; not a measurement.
{"film": "amorphous Ga–Zn oxide (Ga:Zn = 2:1)", "defect": "none", "method": "Plane-wave PAW DFT in VASP 6.6.1, with the potentials In_d, Ga_d_GW, Zn, O and H, at 450 eV, in a periodic amorphous cell of about 72 metal atoms, made self-consistent at the one k-point (¼, ¼, ¼). Each run begins with a rough one in PBEsol, which in a charged cell gives a BRMIX warning, as it starts from neutral atoms. Every run is a single point at a structure that r²SCAN relaxed in our DFT code, in a cell that a learned potential had quenched. The O K edge is the absorption of X-rays by one O's 1s electron, in the dipole approximation, as the mean of three polarisations. The cell is made self-consistent, without spin, with a whole 1s electron or half of one taken from that O and from the cell, in the meta-GGA r²SCAN or LAK. With that density held, the empty levels are found at four special k-points. A line's energy is its level, plus the cost in total energy of the whole hole in the same functional, plus one constant for each method, which puts crystalline ZnO's highest peak at 537.6 eV, the median of seven published spectra, which span 1.1 eV. Lines are Gaussians, 1 eV wide at half height, and there are no vibrations or excitations of a second electron. Everything is for 528 to 548 eV. The edge is where the cross-section first reaches 0.25 Mb, the mean energy is weighted by it, and a peak is a maximum that stands out by 3% of the highest. An initial-state shift is the depth of r²SCAN's 1s level with no hole, less the mean in the perfect cell. The O were drawn at random. In, Ga and Zn count as bonded to O within 2.65, 2.35 and 2.5 Å, and to H within 2.45, 2.2 and 2.25, and H to O within 1.3.", "film's_making": "The film is modelled by 8 cubic, periodic and stoichiometric cells of 168 atoms, with no surface and no hydrogen of their own. A learned potential cooled each from a melt, at 10 K/ps from 1,900 to 700 K, at no pressure. r²SCAN relaxed the cells to zero pressure, though a cube keeps a shear stress of about 1 GPa, and aged them: it put a vacancy (neutral, and +2) or a proton at each O, or a hydride beside each metal atom, relaxed, undid that and relaxed again, and kept any form that was over 0.04 eV lower with no O–O or metal–metal bond. A wider search can still find lower ones. A sputtered or ALD film isn't made so, and its structure may differ.", "known_errors": "At three sites in r²SCAN with a whole hole, a 3×3×3 mesh in place of the four k-points changed the cross-section by 1% on average, and moved the edge and peaks by at most 0.1 eV, though a faint peak can come or go. No larger cell was tried, and no second code has repeated a spectrum.", "lab_check": "Six measured peaks of crystalline β-Ga₂O₃, In₂O₃ and Mg(OH)₂ were compared with our nearest ones. On the scale that we had fixed beforehand, from the highest peaks of ZnO and MgO, r²SCAN's with a whole hole were 1.0 eV off on average, or 30% of the peaks' spacing, which misses our bar of 15%. That matched different peaks of MgO, so after seeing the spectra we set the scale here on ZnO alone. On it the miss is 0.5 eV (15%) with a whole hole in either functional, which is no fresh test. Half a hole does as well on the oxides, but gives no separate first peak in the hydroxide. The heights weren't checked, and we found no measured spectrum of a film like these or of a defect.", "series": "O K edges: perfect cells of amorphous Ga–Zn oxide (Ga:Zn = 2:1)", "cell": {"name": "cell 1", "atoms": "Ga48 Zn24 O96", "side_Å": 12.83, "film's_density_g/cm³": 5.08}, "atoms": [{"O": "atom 117", "neighbours_(and_how_many_O_each_metal_has)": "Ga at 1.86 Å (4 O), Zn at 1.99 Å (4 O), Zn at 2.00 Å (4 O), Zn at 2.09 Å (4 O)", "initial-state_shift_in_r²SCAN_eV": 0.16, "cross-section_in_Mb_at_every_0.5_eV_from_528_eV": {"r²SCAN, whole hole": "0.00 0.00 0.00 0.00 0.00 0.00 0.00 0.02 0.06 0.15 0.35 0.63 0.95 1.21 1.31 1.22 1.02 0.81 0.79 0.93 0.99 0.94 0.79 0.66 0.57 0.47 0.42 0.41 0.41 0.40 0.36 0.32 0.30 0.33 0.35 0.32 0.28 0.26 0.25 0.27 0.30"}, "peaks_in_eV_(and_Mb)": {"r²SCAN, whole hole": "535.0 (1.31), 538.0 (0.99), 544.9 (0.35)", "r²SCAN, half a hole": "535.5 (1.25), 538.2 (1.24), 544.5 (0.46)", "LAK, whole hole": "534.9 (1.29), 538.0 (0.95), 544.8 (0.35)"}, "edge_eV": {"r²SCAN, whole hole": 532.78, "r²SCAN, half a hole": 532.76, "LAK, whole hole": 532.7}, "mean_energy_eV": {"r²SCAN, whole hole": 538.45, "r²SCAN, half a hole": 538.92, "LAK, whole hole": 538.39}}, {"O": "atom 87", "neighbours_(and_how_many_O_each_metal_has)": "Ga at 1.84 Å (4 O), Ga at 1.86 Å (4 O), Zn at 1.91 Å (4 O)", "initial-state_shift_in_r²SCAN_eV": 0.24, "cross-section_in_Mb_at_every_0.5_eV_from_528_eV": {"r²SCAN, whole hole": "0.00 0.00 0.00 0.00 0.00 0.00 0.00 0.01 0.03 0.09 0.25 0.58 0.83 0.93 1.07 1.17 1.21 1.25 1.19 1.09 0.95 0.79 0.64 0.55 0.47 0.40 0.35 0.34 0.34 0.34 0.36 0.37 0.34 0.29 0.26 0.26 0.29 0.34 0.36 0.36 0.36"}, "peaks_in_eV_(and_Mb)": {"r²SCAN, whole hole": "536.4 (1.25)", "r²SCAN, half a hole": "537.4 (1.59)", "LAK, whole hole": "536.1 (1.21)"}, "edge_eV": {"r²SCAN, whole hole": 533.0, "r²SCAN, half a hole": 532.97, "LAK, whole hole": 532.91}, "mean_energy_eV": {"r²SCAN, whole hole": 538.6, "r²SCAN, half a hole": 539.09, "LAK, whole hole": 538.54}}, {"O": "atom 74", "neighbours_(and_how_many_O_each_metal_has)": "Ga at 1.81 Å (4 O), Ga at 1.84 Å (4 O), Ga at 1.90 Å (5 O)", "initial-state_shift_in_r²SCAN_eV": 0.1, "cross-section_in_Mb_at_every_0.5_eV_from_528_eV": {"r²SCAN, whole hole": "0.00 0.00 0.00 0.00 0.00 0.00 0.00 0.00 0.01 0.05 0.14 0.32 0.58 0.92 1.18 1.16 1.01 0.93 0.92 1.05 1.12 1.07 0.97 0.76 0.64 0.59 0.51 0.43 0.39 0.36 0.34 0.37 0.37 0.34 0.33 0.33 0.32 0.32 0.33 0.33 0.32"}, "peaks_in_eV_(and_Mb)": {"r²SCAN, whole hole": "535.2 (1.20), 537.9 (1.12)", "r²SCAN, half a hole": "535.7 (0.95), 538.4 (1.35)", "LAK, whole hole": "535.2 (1.16), 537.9 (1.08), 543.8 (0.38)"}, "edge_eV": {"r²SCAN, whole hole": 533.33, "r²SCAN, half a hole": 533.57, "LAK, whole hole": 533.29}, "mean_energy_eV": {"r²SCAN, whole hole": 538.99, "r²SCAN, half a hole": 539.55, "LAK, whole hole": 538.95}}, {"O": "atom 88", "neighbours_(and_how_many_O_each_metal_has)": "Ga at 1.81 Å (4 O), Ga at 1.84 Å (4 O), Zn at 2.04 Å (4 O)", "initial-state_shift_in_r²SCAN_eV": 0.11, "cross-section_in_Mb_at_every_0.5_eV_from_528_eV": {"r²SCAN, whole hole": "0.00 0.00 0.00 0.00 0.00 0.00 0.00 0.02 0.06 0.16 0.38 0.71 1.01 1.23 1.30 1.28 1.12 0.90 0.77 0.67 0.58 0.57 0.58 0.56 0.53 0.49 0.44 0.39 0.34 0.32 0.34 0.39 0.39 0.36 0.34 0.34 0.36 0.39 0.43 0.44 0.44"}, "peaks_in_eV_(and_Mb)": {"r²SCAN, whole hole": "535.2 (1.30), 543.7 (0.40)", "r²SCAN, half a hole": "535.8 (1.45), 543.3 (0.48)", "LAK, whole hole": "535.0 (1.28), 539.0 (0.57), 543.8 (0.38)"}, "edge_eV": {"r²SCAN, whole hole": 532.76, "r²SCAN, half a hole": 532.81, "LAK, whole hole": 532.69}, "mean_energy_eV": {"r²SCAN, whole hole": 538.7, "r²SCAN, half a hole": 539.06, "LAK, whole hole": 538.67}}, {"O": "atom 90", "neighbours_(and_how_many_O_each_metal_has)": "Ga at 1.86 Å (5 O), Ga at 1.90 Å (5 O), Zn at 2.00 Å (5 O)", "initial-state_shift_in_r²SCAN_eV": -0.65, "cross-section_in_Mb_at_every_0.5_eV_from_528_eV": {"r²SCAN, whole hole": "0.00 0.00 0.00 0.00 0.00 0.01 0.02 0.07 0.15 0.30 0.52 0.81 1.15 1.21 0.95 0.72 0.63 0.71 0.78 0.81 0.84 0.88 0.88 0.78 0.68 0.59 0.50 0.44 0.38 0.36 0.37 0.39 0.37 0.33 0.33 0.36 0.37 0.35 0.35 0.36 0.39"}, "peaks_in_eV_(and_Mb)": {"r²SCAN, whole hole": "534.3 (1.24), 538.7 (0.89)", "r²SCAN, half a hole": "534.6 (1.16), 538.5 (1.03)", "LAK, whole hole": "534.2 (1.22), 538.8 (0.82)"}, "edge_eV": {"r²SCAN, whole hole": 532.35, "r²SCAN, half a hole": 532.41, "LAK, whole hole": 532.35}, "mean_energy_eV": {"r²SCAN, whole hole": 538.69, "r²SCAN, half a hole": 539.09, "LAK, whole hole": 538.69}}, {"O": "atom 91", "neighbours_(and_how_many_O_each_metal_has)": "Ga at 1.81 Å (4 O), Ga at 1.85 Å (4 O), Zn at 1.93 Å (4 O)", "initial-state_shift_in_r²SCAN_eV": 0.12, "cross-section_in_Mb_at_every_0.5_eV_from_528_eV": {"r²SCAN, whole hole": "0.00 0.00 0.00 0.00 0.00 0.00 0.00 0.00 0.02 0.07 0.18 0.38 0.63 0.87 1.05 1.13 1.21 1.32 1.30 1.13 0.98 0.89 0.71 0.52 0.43 0.37 0.37 0.40 0.42 0.40 0.39 0.37 0.35 0.37 0.38 0.42 0.45 0.43 0.38 0.35 0.31"}, "peaks_in_eV_(and_Mb)": {"r²SCAN, whole hole": "536.7 (1.34), 541.9 (0.42), 546.0 (0.45)", "r²SCAN, half a hole": "537.9 (1.47), 545.7 (0.54)", "LAK, whole hole": "536.6 (1.28), 541.9 (0.40), 546.0 (0.45)"}, "edge_eV": {"r²SCAN, whole hole": 533.21, "r²SCAN, half a hole": 533.29, "LAK, whole hole": 533.14}, "mean_energy_eV": {"r²SCAN, whole hole": 539.0, "r²SCAN, half a hole": 539.51, "LAK, whole hole": 538.95}}, {"O": "atom 158", "neighbours_(and_how_many_O_each_metal_has)": "Ga at 1.80 Å (4 O), Zn at 1.88 Å (4 O), Ga at 2.02 Å (5 O)", "initial-state_shift_in_r²SCAN_eV": -0.05, "cross-section_in_Mb_at_every_0.5_eV_from_528_eV": {"r²SCAN, whole hole": "0.00 0.00 0.00 0.00 0.00 0.00 0.02 0.07 0.15 0.29 0.57 0.90 1.17 1.18 0.98 0.81 0.69 0.62 0.61 0.64 0.67 0.63 0.65 0.65 0.62 0.59 0.57 0.53 0.52 0.48 0.43 0.44 0.52 0.54 0.49 0.44 0.40 0.39 0.39 0.39 0.40"}, "peaks_in_eV_(and_Mb)": {"r²SCAN, whole hole": "534.2 (1.21), 537.9 (0.67), 544.3 (0.54)", "r²SCAN, half a hole": "534.9 (1.16), 538.8 (0.79), 544.2 (0.63)", "LAK, whole hole": "534.3 (1.17), 537.8 (0.65), 544.4 (0.51)"}, "edge_eV": {"r²SCAN, whole hole": 532.4, "r²SCAN, half a hole": 532.4, "LAK, whole hole": 532.32}, "mean_energy_eV": {"r²SCAN, whole hole": 539.0, "r²SCAN, half a hole": 539.38, "LAK, whole hole": 538.98}}, {"O": "atom 94", "neighbours_(and_how_many_O_each_metal_has)": "Ga at 1.90 Å (4 O), Ga at 1.93 Å (5 O), Zn at 2.05 Å (6 O), Zn at 2.12 Å (4 O)", "initial-state_shift_in_r²SCAN_eV": -0.15, "cross-section_in_Mb_at_every_0.5_eV_from_528_eV": {"r²SCAN, whole hole": "0.00 0.00 0.00 0.00 0.00 0.00 0.00 0.02 0.05 0.14 0.32 0.56 0.81 1.01 1.03 0.92 0.96 1.03 1.06 1.00 0.88 0.83 0.88 0.94 0.82 0.61 0.48 0.48 0.53 0.50 0.43 0.37 0.36 0.37 0.34 0.31 0.34 0.36 0.31 0.28 0.27"}, "peaks_in_eV_(and_Mb)": {"r²SCAN, whole hole": "534.7 (1.05), 537.0 (1.06), 539.4 (0.94), 542.1 (0.53), 546.3 (0.36)", "r²SCAN, half a hole": "536.8 (1.12), 539.3 (1.20)", "LAK, whole hole": "534.7 (1.01), 537.0 (1.02), 539.3 (0.87), 542.1 (0.52)"}, "edge_eV": {"r²SCAN, whole hole": 532.84, "r²SCAN, half a hole": 532.83, "LAK, whole hole": 532.77}, "mean_energy_eV": {"r²SCAN, whole hole": 538.87, "r²SCAN, half a hole": 539.37, "LAK, whole hole": 538.85}}], "mean_spectrum_of_those_atoms": {"cross-section_in_Mb_at_every_0.5_eV_from_528_eV": {"r²SCAN, whole hole": "0.00 0.00 0.00 0.00 0.00 0.00 0.01 0.03 0.07 0.16 0.34 0.61 0.89 1.07 1.11 1.05 0.98 0.95 0.93 0.92 0.87 0.82 0.76 0.68 0.60 0.51 0.46 0.43 0.42 0.40 0.38 0.38 0.37 0.37 0.35 0.35 0.35 0.35 0.35 0.35 0.35", "r²SCAN, half a hole": "0.00 0.00 0.00 0.00 0.00 0.00 0.01 0.04 0.09 0.17 0.29 0.46 0.66 0.84 0.96 1.02 1.03 1.04 1.09 1.13 1.11 1.07 1.01 0.93 0.82 0.72 0.64 0.59 0.56 0.52 0.49 0.47 0.46 0.44 0.43 0.43 0.42 0.41 0.40 0.40 0.40", "LAK, whole hole": "0.00 0.00 0.00 0.00 0.00 0.00 0.01 0.03 0.08 0.17 0.36 0.63 0.89 1.05 1.09 1.03 0.95 0.92 0.90 0.88 0.83 0.78 0.71 0.64 0.56 0.49 0.44 0.42 0.41 0.39 0.37 0.37 0.36 0.36 0.35 0.35 0.35 0.35 0.34 0.34 0.34"}, "peaks_in_eV_(and_Mb)": {"r²SCAN, whole hole": "534.9 (1.11)", "r²SCAN, half a hole": "537.5 (1.13)", "LAK, whole hole": "534.9 (1.09)"}, "edge_eV": {"r²SCAN, whole hole": 532.8, "r²SCAN, half a hole": 532.84, "LAK, whole hole": 532.73}, "mean_energy_eV": {"r²SCAN, whole hole": 538.79, "r²SCAN, half a hole": 539.25, "LAK, whole hole": 538.75}}, "run_times": ["r²SCAN ground state, with core levels and field gradients, in VASP (168 atoms): 550 s on 16 vCPUs (Intel Xeon).", "r²SCAN single point with a core hole, and its absorption at that density, in VASP, 8 runs (168 atoms): 947 to 4,362 s each on 16 vCPUs (AMD EPYC).", "r²SCAN single point with half a core hole, and its absorption at that density, in VASP, 8 runs (168 atoms): 1,840 to 2,932 s each on 16 vCPUs (AMD EPYC).", "LAK single point with a core hole, and its absorption at that density, in VASP, 8 runs (168 atoms): 1,298 to 2,653 s each on 16 vCPUs (AMD EPYC, Intel Xeon).", "LAK ground state, with core levels and field gradients, in VASP (168 atoms): 611 s on 16 vCPUs (Intel Xeon)."]}